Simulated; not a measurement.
{"formula": "PuOCl2", "space_group": "Immm", "property": "one free layer's structure and bands, and the energy to peel it off the crystal", "method": {"name": "r²SCAN+rVV10, with HSE06 for the gap that is marked so", "program": "dft", "known_error": "Layers with moments or a Hubbard U are all but untested against measurement, and in our tests of r²SCAN+rVV10 on others its exfoliation energies lay within the wide scatter of measurements for three crystals and 35% under the one measurement for a fourth, the gaps of 11 monolayers were on average a fifth narrower than tunnelling spectra give on a substrate (which itself narrows them), and the ionisation energies of three dichalcogenides were within 0.15 eV of the usual values on a substrate, so that with the narrow gaps their affinities came out 0.4 to 0.6 eV too large, while wide-gap BN's ionisation energy was 1.5 eV too small. Those tests were all without HSE06."}, "notes": ["X lies along the layer's a, and Y along its b.", "Here k is in the reciprocal vectors of the layer's cell.", "The f electrons may fill other orbitals in each run in HSE06 or with spin–orbit coupling, which isn't checked, so those gaps are less sure.", "The layer's other figures leave out spin–orbit coupling.", "The free layer keeps the order of spins that it has within the crystal, and no other was tried.", "The shortest contact between the crystal's layers is Cl–Cl.", "The layer was relaxed with about 14 Å of vacuum between its images, keeping its symmetry, and wasn't tested for distortions or unstable vibrations. Its cell is converged to about 0.3% by its stress, with any steps made between relaxations in fixed cells.", "The space group and the ground state are the bulk crystal's, as are the sizes of the errors in the later notes, though their warnings about the method hold for the layer too.", "The remaining notes are on the crystal's structure and ground state.", "A partly filled 5f shell has several states in r²SCAN, and a calculation can end in one that is up to 0.1 eV per atom above the lowest, with another gap and another ranking of the magnetic orders.", "r²SCAN puts the filled 5f levels of plutonium too high and the empty ones too low, so the real gap may be much wider than r²SCAN's, as it was by 1.5 to 2 eV in our tests of three dioxides.", "r²SCAN+rVV10 can choose the wrong magnetic order, or give one to a crystal that really has none."], "caution": "Some of these results are doubtful; see the notes after them.", "values": {"exfoliation_energy_meV_per_Å2": 14.6, "exfoliation_energy_meV_per_atom": 64, "layer_band_gap_eV": 0.72, "layer_gap_is_direct": false, "layer_least_direct_gap_within_one_spin_eV": 1.22, "layer_valence_top_at": "Y", "layer_conduction_bottom_at": "a point near k = (0.5, 0.3)", "layer_band_gap_hse06_eV": 2.18, "layer_band_gap_with_spin_orbit_eV": 0.61, "layer_ionisation_energy_eV": 6.61, "layer_electron_affinity_eV": 5.89, "layer_magnetic_order": "ferromagnetic", "layer_net_moment_μB_per_formula_unit": 4.0, "layer_thickness_between_outermost_nuclei_Å": 3.51, "layer_strain_when_freed_percent": {"least": -2.7, "greatest": 0.0}, "layer_spacing_in_the_crystal_Å": 5.38, "shortest_contact_between_layers_Å": 3.56}, "structure": {"free_layer": {"layer_group_in_its_standard_setting": "pmmm", "cell": {"a": 4.107, "b": 4.136, "gamma": 90.0}, "columns": ["element", "x", "y", "height_Å", "moment_within_its_sphere_μB"], "atoms": [["Pu", 0.0, 0.0, 0.0, 3.43], ["O", 0.5, 0.0, 0.0, -0.12], ["Cl", 0.0, 0.5, -1.757, -0.03], ["Cl", 0.0, 0.5, 1.757, -0.03]], "relaxed_in": "r²SCAN+rVV10"}, "bulk_crystal": {"cell": {"a": 4.107, "b": 4.252, "c": 10.754}, "sites": [["Pu", "2a", 0, 0, 0], ["O", "2b", 0, 0.5, 0.5], ["Cl", "4j", 0.5, 0, 0.3419]], "relaxed_in": "r²SCAN+rVV10", "starting_structure": "a calculated one from the Alexandria database"}}, "ground_state": {"method": "r²SCAN+rVV10", "program": "dft", "energy_above_hull_meV_per_atom": 93, "magnetic_order": "ferromagnetic", "kind_of_order_is_decided_in_this_method": false}, "notes_on_the_results": {"notes": ["Where the edges lie is less sure than the gap, since other valleys may come close.", "In HSE06, by the DFT code, at the same positions and without spin–orbit coupling, the layer's gap is 2.18 eV. The crystal's gap in HSE06 is 2.09 eV.", "In the DFT code's r²SCAN+rVV10, the layer's gap is 0.61 eV with spin–orbit coupling and 0.72 eV without. The run with the coupling was started with the spins along the layer's normal.", "The layer keeps about the crystal's gap, which suggests that its f electrons fill the same orbitals. If they don't, the exfoliation energy may be far off.", "The remaining notes are on the crystal's structure and ground state.", "The crystal's relaxation moved far from the starting structure.", "The ground state's moments on plutonium are the spins alone, without the orbital moments that spin–orbit coupling brings. The real moments on plutonium, and their order, may be quite different, or they may vanish.", "The magnetic order is undecided, since the lowest states are too close to rank with confidence.", "The gap depends on the order: in r²SCAN+rVV10 and on the same k-points, another state, with opposed spins and no net moment, has a gap that is 0.08 eV wider."]}, "run_times": {"this_property": ["r²SCAN+rVV10 single point, 5 runs (4 atoms, spin-polarised): from 74 s (64 k-points, cell with vacuum) to 2.5 min (448 k-points) on 4 vCPUs (Intel Xeon), summing to 8.4 min.", "r²SCAN+rVV10 relaxation in a fixed cell, 5 runs (4 atoms, 64 k-points, spin-polarised, cell with vacuum): from 18 s (3 steps) to 66 s (5 steps) on 16 vCPUs, summing to 3.6 min.", "r²SCAN+rVV10 single point with band energies, 2 runs (4 atoms, 64 k-points, bands at 109 k-points, spin-polarised, cell with vacuum): 13 to 23 s each on 16 vCPUs.", "r²SCAN+rVV10 single point with band energies, 3 runs (4 atoms, spin-polarised, cell with vacuum): from 53 s to 74 s (both of those: 64 k-points, bands at 38 k-points) on 4 vCPUs (Intel Xeon), summing to 3.1 min.", "HSE06 single point with band energies, 4 runs (4 atoms, spin-polarised): from 31 s (75 k-points, bands at 4 k-points) to 3.8 min (30 k-points, bands at 7 k-points) on 16 vCPUs, summing to 7.7 min.", "PBEsol+U single point, 4 runs (4 atoms, spin-polarised): from 5 s (32 k-points) to 12 s (12 k-points, cell with vacuum) on 4 vCPUs (Intel Xeon), summing to 32 s.", "PBEsol+U search for the lowest filling of the orbitals, 2 runs (4 atoms, spin-polarised, light settings): 14 s (32 k-points) and 19 s (12 k-points, cell with vacuum) on 4 vCPUs (Intel Xeon).", "r²SCAN+rVV10+SOC single point with band energies, 2 runs (4 atoms, 40 k-points, cell with vacuum): 48 s (bands at 18 k-points) and 55 s (with a search for the band edges over many further k-points) on 16 vCPUs (Intel Xeon).", "Together these used 4.5 vCPU-hours."]}}